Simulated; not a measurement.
{"what": "Modifying a surface, as before an etch: added HF, on β-Si₃N₄(0001) with 6.0 F and 6.0 NH per nm²", "coverage": "1 HF molecule in the cell, which is 0.7 per nm², or 1/3 for each (1×1) cell of the unreconstructed face", "series": "The coverage changes, through 1, 2, 4, 6 and 8 in the cell.", "method": "Plane-wave PAW DFT in our DFT code, with a smooth cutoff centred on 570 eV, a Γ-centred 2×2 mesh, a dipole correction, and Gaussian smearing of 0.02 eV, extrapolated to zero. Slabs and gases were relaxed in r²SCAN+rVV10. RPBE, rev-vdW-DF2 and HSE06 are single points on the r²SCAN+rVV10 structures and lattice, and of those only rev-vdW-DF2 has dispersion. The cell keeps the untreated lattice, so a modified layer can be strained. Energies have no zero-point, thermal or spin–orbit terms, and none is a barrier. Each slab's energy had a search for lower electronic states, spin-polarised ones included (a lighter one in HSE06). Each gas is the lowest of a few shapes, in each functional's own lowest spin, which needn't be the measured ground state.", "starting_surface": "F₉H₂₇N₆₀Si₄₅, over 149.9 Å². The slab was cut from the bulk crystal, with five atomic planes. Its lowest layers are held at the bulk's places, and their cut bonds are capped with H. Its top was annealed with the learned potential PET-MAD-S 1.6, and r²SCAN+rVV10 then chose among several forms. The crystal's own narrow channels run straight through the slab, to its held back. Its lowest empty level lies at its back.", "search": "Basin hopping with short anneals, on the learned potentials PET-MAD-XS and PET-MAD-S (1.6), which have no spin, tried 4,370 structures, with the added atoms on the surface, in its bonds and beneath it. The lowest structures at a neighbouring coverage (after a further search) were also tried here, first on a learned potential. The surface's own atoms could move, but none was added or lost. A structure didn't count if a molecule had come off (but for a hydride that hydrogen bonds hold), if two like added atoms had bonded, if one lay among the held atoms, or if it stood over 6 Å above the starting top. DFT calculated 13 of them and relaxed 8, with PET-MAD-S choosing the optimiser's steps. The lowest in this cell needn't be the real surface's form, nor one that it can reach.", "known_errors": "This surface's values haven't been checked against measurements. On elemental metals, r²SCAN+rVV10 overbound 14 measured adatoms by a mean 12% of their bonds (0.41 eV), and RPBE erred by 5%. Against nine measured enthalpies of reactions among main-group gases, the bare electronic energies were off by a mean 2% (0.16 eV) in r²SCAN+rVV10, 8% in RPBE, 5% in rev-vdW-DF2 and 2% in HSE06. Against four of tungsten's fluorides, which also lack spin–orbit coupling, r²SCAN+rVV10 overbound by a mean 7% (0.9 eV). Removal energies haven't been checked against measurements, and aren't etch rates. They can jump by several eV between coverages, with how well the hole heals. Of about 1,600 whose remaining atoms another calculation also reached, a fifth were over 10% lower with the rest in its lowest known form. RPBE's removal energies can be far below the others'. In one test each on Si, TiN and HfO₂, relaxing the slabs in RPBE at its own volume raised them by 1, 5 and 19% (up to 0.65 eV), which closed under a fifth of that difference. A second search, twice as hard and from another seed, ended over 0.05 eV a cell above or below the first in 3 of 78 plain overlayers, and in 33 of 76 rebuilt layers. Those 33 differed by a median 3% of the mean reaction energy (0.04 eV), and four by over 10%. On the same structures and one k-point, VASP differed from our DFT code by a mean 0.7% in both 173 reaction energies (0.01 eV) and 100 removal energies (0.03 eV).", "lowest_structure_in_r²SCAN+rVV10": "The added atoms lie on the surface, and break none of its back bonds. Still whole: 1 of the 1 HF.", "reaction_energies_eV (negative is downhill)": [{"reaction": "HF(g) → HF(surface, split or whole)", "mean_from_the_starting_surface": {"r²SCAN+rVV10": -0.39, "RPBE": -0.03, "rev-vdW-DF2": -0.31, "HSE06": -0.19}, "methods_on_its_sign": "too near zero to tell"}], "taking_off_an_atom": {"about": "The energy to take one atom of the surface into the gas, alone or with ligands from within 5 Å. PET-MAD-S ranked up to 12 unlike atoms that have enough within that reach, mostly with only their own and the nearest others, and DFT relaxed what the easiest of those left behind. That had no further search, so each value is an upper bound on its reaction's energy in this cell. A lone atom was taken from a modified site. Bonds and moves are net changes, since a like atom can drop into the hole. Only these products were tried.", "from_this_surface": [{"leaves_as": "SiF₄(g)", "its_unpaired_electrons_in_r²SCAN+rVV10": 0, "energy_eV": {"r²SCAN+rVV10": 5.96, "RPBE": 3.93, "rev-vdW-DF2": 5.31, "HSE06": 5.28}, "methods_on_the_sign": "they agree", "bonds_cut": {"Si–N": 3, "Si–F": 2, "F–H": 1}, "net_bonds_gained_by_the_rest": {"Si–N": 2, "N–H": 1}, "its_ligands": "It had 1 of its 4 ligands, and took 3 from other atoms.", "atoms_tried": 12, "largest_move_of_the_rest_Å": 3.06}, {"leaves_as": "NH₃(g)", "its_unpaired_electrons_in_r²SCAN+rVV10": 0, "energy_eV": {"r²SCAN+rVV10": 6.96, "RPBE": 5.64, "rev-vdW-DF2": 6.41, "HSE06": 7.08}, "methods_on_the_sign": "they agree", "bonds_cut": {"Si–N": 2, "N–H": 1, "F–H": 1}, "net_bonds_gained_by_the_rest": {"Si–Si": 1, "Si–F": 1}, "its_ligands": "It had 1 of its 3 ligands, and took 2 from other atoms.", "atoms_tried": 9, "largest_move_of_the_rest_Å": 1.97}]}, "the_modified_layer": {"about": "All in r²SCAN+rVV10, as means over each group. For the surface's own atoms, two numbers are the values before and after the modification. Bonds are judged by distance. A back bond joins two of the starting surface's atoms, other than H and terminal groups, and counts as broken once it's 25% longer or another atom has gone into it. ICOHP (more negative for a stronger covalent bond, and not a bond energy) and the bond order ICOBI come from our DFT code's own, still provisional projection, and compare only between bonds of the same elements. Bader's charges are left out where their basins are in doubt. Löwdin's depend on the projection, and show only trends.", "added_atoms": [{"atoms": "1 F, bonded to 1 H", "height_over_those_Å": 0.09, "Bader_charge_e": -0.76, "Löwdin_charge_e": -0.46, "F–H": {"length_Å": 0.937, "ICOHP_eV": -9.5, "ICOBI": 0.67}}, {"atoms": "1 H, bonded to 1 F", "height_over_those_Å": -0.09, "Bader_charge_e": 0.75, "Löwdin_charge_e": 0.49, "H–F": {"length_Å": 0.937, "ICOHP_eV": -9.5, "ICOBI": 0.67}}], "lowest_and_highest_added_atom_over_the_starting_top_Å": [0.7, 0.79], "mean_distance_to_the_nearest_like_added_atom_Å": {"H": 13.16, "F": 13.16}, "broken_back_bonds_in_the_cell": 0, "held_by_hydrogen_bonds_alone": {"HF": 1}}, "levels_eV": {"about": "The edges are the highest filled and lowest empty levels on the mesh, from the vacuum over the top face. The whole slab's are often states of its untreated back, so the upper half's take only levels with a third or more of their weight above about the starting slab's middle, and can jump by 1 eV or more as a level crosses that share. They are a thin slab's, which may be surface states, and aren't the bulk's ionisation energy or electron affinity.", "edges": {"r²SCAN+rVV10": {"before": {"whole_slab": [-6.26, -1.6], "upper_half": [-6.26, -0.93]}, "after": {"whole_slab": [-6.36, -1.69], "upper_half": [-6.36, -0.99]}}, "HSE06": {"before": {"whole_slab": [-6.92, -1.87], "upper_half": [-6.92, -0.9]}, "after": {"whole_slab": [-7.02, -1.97], "upper_half": [-7.02, -0.95]}}}, "rise_of_the_vacuum_level_over_the_held_atoms'_potential": {"r²SCAN+rVV10": 0.09, "RPBE": 0.09, "rev-vdW-DF2": 0.09, "HSE06": 0.1}}, "other_structures": {"others_that_r²SCAN+rVV10_relaxed_to_within_0.01_to_0.2_eV_a_cell": 3, "some_with_other_sites_or_bonds (which needn't be the next lowest)": [{"r²SCAN+rVV10_energy_above_this_one_eV_a_cell": 0.03, "added_atoms": "1 F bonded to 1 Si; 1 H bonded to 1 N. Broken bonds of the surface's own: 1."}]}, "structure": {"about": "Relaxed in r²SCAN+rVV10, in Cartesian Å, and without its 81 deepest atoms.", "cell": [[13.158, 0.0, 0.0], [-6.579, 11.395, 0.0], [0.0, 0.0, 28.0]], "added": ["F 10.94 3.44 11.05", "H 10.91 2.51 10.96"], "others": ["F 10.94 0.99 10.30", "F 6.78 1.34 10.26", "F 8.60 5.20 10.26", "F 2.05 9.00 10.26", "F 0.20 5.14 10.26", "F -2.23 8.67 10.25", "F 4.35 4.87 10.25", "F 6.76 8.92 10.25", "F 2.05 1.40 10.25", "H 9.05 3.12 9.82", "H -0.61 10.18 9.82", "H -4.03 10.62 9.81", "H 2.55 6.83 9.81", "H 5.97 6.38 9.81", "H 4.63 1.97 9.81", "H 4.64 9.56 9.81", "H -2.00 5.73 9.80", "H -0.56 2.88 9.74", "N 8.77 7.60 9.13", "N 2.19 3.80 9.13", "N 8.77 0.00 9.13", "Si -2.69 7.82 8.99", "Si 1.54 2.23 8.98", "Si 7.73 8.95 8.98", "Si 1.15 5.16 8.98", "Si 8.12 6.02 8.98", "Si 3.89 4.03 8.98", "Si 7.73 1.36 8.98", "Si 1.54 9.81 8.98", "Si 10.46 0.21 8.97", "N -0.15 2.39 8.95", "N -1.98 6.29 8.95", "N -4.47 10.34 8.95", "N 8.69 2.75 8.95", "N -0.14 9.95 8.95", "N 4.61 2.50 8.95", "N 2.12 6.55 8.95", "N 6.43 6.16 8.94", "N 4.61 10.08 8.94", "N -2.20 11.39 7.67", "N 4.39 7.60 7.66", "N -2.19 3.80 7.66", "Si -3.92 11.20 7.57", "Si -1.16 10.00 7.57", "Si 5.08 1.59 7.57", "Si -1.50 5.39 7.57", "Si 9.25 3.60 7.57", "Si -1.16 2.41 7.57", "Si 2.67 7.40 7.57", "Si 5.42 6.20 7.57", "Si 5.08 9.18 7.56", "N 10.96 1.03 7.54", "N 1.98 1.39 7.54", "N -2.20 8.62 7.54", "N 0.22 5.18 7.54", "N 8.57 5.20 7.54", "N 6.79 1.37 7.54", "N 2.00 9.00 7.54", "N 4.37 4.82 7.54", "N 6.79 8.97 7.54"]}, "beyond_DFT": {"method": "The RPA is exact exchange and the random-phase approximation's correlation on PBEsol's orbitals, in our DFT code, as single points without spin on the r²SCAN+rVV10 structures, and rSE adds renormalised single excitations. The slabs have one shifted k-point, or 2×2 where that needed a large correction, and 10 Å or more of vacuum, and the response a cutoff of 200 eV, with our DFT code's own corrections for the mesh and that cutoff. A 2×2 mesh moved three such energies by at most 2%, and six with large corrections by 1 to 22% (about 0.02 eV at most). 400 eV moved three on Si(100) by about 1%. These values haven't been checked against measurements.", "k_mesh": "1×1", "reaction": "HF(g) → HF(surface, split or whole)", "mean_from_the_starting_surface_eV": {"RPA": -0.24, "RPA+rSE": -0.35}}, "run_times": ["r²SCAN+rVV10 relaxation of the starting surface in our DFT code, with other functionals' single points (141 atoms): 465 s on 16 vCPUs (AMD EPYC).", "r²SCAN+rVV10 relaxations of a gas in our DFT code, with other functionals' single points, 3 runs (2 to 5 atoms): 56 to 1,851 s each on 8 vCPUs (AMD EPYC).", "relaxations with the treatment undone, on the learned potential PET-MAD-S (1.6): 36 s on 16 vCPUs (AMD EPYC 9755).", "HSE06 single points in our DFT code, from r²SCAN+rVV10's states, 2 runs (141 to 143 atoms): 1,055 to 2,482 s each on 32 vCPUs (AMD EPYC 9755, Intel Xeon).", "basin hopping on the learned potentials PET-MAD-XS and PET-MAD-S (1.6), 3 runs (143 atoms): 1,545 to 1,643 s each on 16 vCPUs (AMD EPYC).", "r²SCAN+rVV10 relaxations of a coverage's candidates in our DFT code, with other functionals' single points (143 atoms): 2,893 s on 16 vCPUs (Intel Xeon 6975P-C).", "relaxations with a learned potential, and not DFT (143 atoms): 1 s on one shared H100.", "r²SCAN+rVV10 relaxations of the surfaces that products leave behind, in our DFT code, with other functionals' single points (139 atoms): 4,492 s on 16 vCPUs (Intel Xeon).", "the RPA on PBEsol's orbitals, in our DFT code, 2 runs (141 to 143 atoms): 59 to 60 s each on one H100.", "the RPA on PBEsol's orbitals, in our DFT code (2 atoms): 10 s on one H200."]}